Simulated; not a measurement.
{"formula": "CdMnBr4", "space_group": "R-3m", "property": "magnetocrystalline anisotropy and orbital moments", "method": {"name": "r²SCAN with spin–orbit coupling, in the projected form, by second variation", "program": "dft", "known_error": "On insulators with first-row d³ or high-spin d⁵ ions in our tests, it missed the measured anisotropy by up to 0.35 meV per magnetic atom. On eight of those in the DFT code, second variation missed by up to 0.13 meV, which was half of that crystal's measured value, and gave the wrong sign for one with a tiny anisotropy. r²SCAN has no unique form for spins that can tilt. On 60 random magnets with small cells, in the DFT code but with older PAW data and coarser k-meshes, the spin–orbit part in its multicollinear form, which we trust less, differed from the projected form's by a median of 21%, and had the other sign for 6. In the projected form, second variation came within 10% of self-consistent runs for 56 of the 58 of those that had both."}, "notes": ["These values belong to the calculated collinear order, which may well not be the real one, and another order would have others.", "The anisotropy is for 0 K, and includes the dipolar energy. We haven't tested the orbital moments against measurements.", "An element's sites are numbered as they come in the structure.", "The remaining notes are on the crystal's structure and ground state.", "In our tests on five chlorides and bromides, the gap in r²SCAN with a U was up to 1.5 eV too narrow.", "r²SCAN+U+rVV10 can choose the wrong magnetic order, or give one to a crystal that really has none."], "caution": "Some of these results are doubtful; see the notes after them.", "structure": {"cell": {"a": 3.92, "c": 37.673}, "sites": [["Cd", "3a", 0, 0, 0], ["Mn", "3b", 0, 0, 0.5], ["Br", "6c", 0, 0, 0.2063], ["Br", "6c", 0, 0, 0.3757]], "relaxed_in": "r²SCAN+U+rVV10 (U = 1.7 eV on Mn)", "starting_structure": "a calculated one, made by putting other elements into a structure from the Materials Project or the Crystallography Open Database and relaxing it with the learned potential PET-OMat"}, "values": {"anisotropy_constant_MJ_per_m3": -0.079, "anisotropy_energy_meV_per_magnetic_atom": -0.083, "easy_plane_at_right_angles_to": "c", "direction_is_clear_of_the_known_error": false, "field_that_turns_it_out_of_the_plane_T": 0.57, "spin_magnetisation_T": 0.35, "orbital_moments_μB": {"spins along c": {"Mn": 0.012, "Br1": 0.002}, "spins along a": {"Mn": 0.012, "Br1": 0.003}}}, "ground_state": {"method": "r²SCAN+U+rVV10", "program": "dft", "energy_above_hull_meV_per_atom": 3, "magnetic_order": "ferromagnetic", "kind_of_order_is_decided_in_this_method": false}, "notes_on_the_results": {"notes": ["Spin–orbit coupling is added to the collinear state by second variation. In r²SCAN the spin moments within atomic spheres are Mn 4.54, Br1 0.08 μB. This calculation leaves out the U, so its moments and gap differ from the ground state's. Without spin–orbit coupling, and on a rough k-mesh, the gap is about 2.8 eV.", "The spins come out lying in the plane at right angles to c. Along c they cost 0.083 meV per magnetic atom more, so K = −0.079 MJ/m³. In our tests on insulators semilocal functionals have missed by as much as this K, so which direction is easiest is in some doubt.", "In meV per magnetic atom, the energy along a less that along c is made of +0.042 from spin–orbit coupling in second variation and −0.124 from the dipolar fields between the atoms (without a sample's shape). Half the change in each element's spin–orbit energy is Cd +0.000, Mn +0.014, Br +0.026. That splits what two elements cause together equally between them, and would add up to the first part if second order were exact.", "Orbital moments are means over a site's atoms, projected on orthogonalised (Löwdin) atomic orbitals, in second variation, and positive where parallel to the atom's spin.", "As a magnet it has no easy axis, and so no magnetic hardness.", "The dipolar part is summed over the spin density of the run without spin–orbit coupling. It leaves out each atom's field on itself, taking an atom to be all the points that lie nearest to it. With touching spheres as the atoms, it would be −0.123 meV per magnetic atom, in place of −0.124.", "In its projected form, r²SCAN sees the spin density only along the direction that is being tested, so a tilt of the spins away from that direction has no exchange field.", "The finest k-mesh has 512 points, with a smearing of 0.05 eV. The directions are compared by their free energies at that smearing. The PAW data and the cutoff, of 528 eV, are the defaults of the DFT code.", "The remaining notes are on the crystal's structure and ground state.", "The magnetic order is undecided, since the lowest states are too close to rank with confidence.", "The gap depends on the order: in r²SCAN+U+rVV10 and on the same k-points, another state, with opposed spins and no net moment, has a gap that is 0.07 eV wider."]}, "run_times": {"this_property": ["r²SCAN single point (6 atoms, 64 k-points, spin-polarised): 6 s on 4 vCPUs (Intel Xeon).", "NumPy and SciPy, dipolar sum over the spin density: 3 s on 4 vCPUs (Intel Xeon).", "r²SCAN single point with force-theorem magnetic anisotropy, continued from the converged state, 2 runs (6 atoms, 64 k-points, spin-polarised): 14 s and 31 s (512-point k-mesh for the non-self-consistent bands) on 4 vCPUs (Intel Xeon).", "Together these used 3.6 vCPU-minutes."]}}